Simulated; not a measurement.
{"formula": "Sc8C4N", "space_group": "R-3m", "property": "dilute substitutional solute", "of": {"solute": "Si"}, "method": {"name": "r²SCAN supercell, relaxed in a fixed cell and corrected for its strain", "program": "dft", "known_error": "In pure non-magnetic metals, plain r²SCAN missed 22 measured heats of solution by 0.13 eV on average and up to 0.5, 32 changes of volume by 0.6 Å³ and up to 3.8, with transition metals' the worst, and 18 bindings with a vacancy by 0.07 eV and up to 0.2, and all three heats at saturation were 0.3 to 0.7 eV too high; no compound was checked; no magnet was checked in this functional."}, "notes": ["One atom of Si took the place of one of N or C or Sc in a ferromagnetic supercell of 52 atoms that repeats every 9.4 Å, and the atoms were relaxed in the fixed cell. Each of five unlike sites was calculated.", "An element's sites are numbered in the order in which the structure lists them.", "The remaining notes are on the crystal's structure and ground state.", "r²SCAN can give a metal moments that are too large, or that the real one lacks, and can choose the wrong order."], "structure": {"cell": {"a": 6.624, "c": 16.251}, "sites": [["Sc", "6c", 0, 0, 0.2607], ["Sc", "18h", 0.1608, 0.8392, 0.589], ["C", "3a", 0, 0, 0], ["C", "9e", 0.5, 0, 0], ["N", "3b", 0, 0, 0.5]], "relaxed_in": "r²SCAN", "starting_structure": "a calculated one from the Alexandria database"}, "values": {"replaces": "N", "heat_of_solution_from_its_element_eV": -0.27, "chemical_potential_of_the_replaced_atom_for_that_heat_from_its_element_eV": -4.0, "heat_of_solution_at_saturation_eV": 1.53, "change_of_volume_Å3_per_solute_atom": 22.8}, "ground_state": {"method": "r²SCAN", "program": "dft", "energy_above_hull_meV_per_atom": 36, "magnetic_order": "ferromagnetic", "kind_of_order_is_decided_in_this_method": false}, "notes_on_the_results": {"notes": ["Its heat of solution on N is −0.27 eV, counted from Si (space group Fd-3m), so dissolving it gives off heat. By these energies the host lies above a mixture of other phases, and so can't grow in equilibrium. The conditions that those would set stand in for its growth, with a chemical potential, counted from the element at 0 K, of −4.00 eV for N. The heat would be −0.09 eV on C1, 0.05 eV on Sc1, 1.16 eV on Sc2 and 1.58 eV on C2. At saturation the heat on N is 1.53 eV, with chemical potentials, counted from the elements at 0 K, of −1.80 eV for Si and −4.00 eV for N, in equilibrium with solid Sc₂C (structure by analogy), solid ScN from the Materials Project and solid Sc₃SiC (structure by analogy). That heat depends on how stable solid Sc₂C and solid Sc₃SiC really are, for which only a predicted structure was used. The higher the heat at saturation, the less dissolves. The host lies 36 meV per atom above its competing phases of other formulas, and is taken as level with them for the chemical potentials, which is a convention: setting them by the host and some of those phases could move a heat by many times that much.", "With the Si on N, relaxing moves the nearest atoms: 6 Sc by 0.20 Å outwards. The Si stays on the site, and as nearest neighbours has 6 Sc at 2.54 Å. By the cell's stress and the host's bulk modulus, each atom of Si would swell the crystal by 22.8 Å³, or 144% of a mean atom's volume. For the fixed cell's strain, 0.17 eV has been taken off its energy there. For a large misfit, larger cells changed the heats by up to 0.2 eV in our three tests, and may change them by more. The Si has next to no moment. It changes the crystal's net moment by +0.76 μB.", "On C1 the Si would change the volume by +18.4 Å³, and has 6 Sc at 2.56 Å. On Sc1 it would change the volume by −9.5 Å³, and has 3 C at 1.96 Å. On Sc2 it would change the volume by −5.5 Å³, ends 0.62 Å off the site, and has 3 C at 1.88 to 1.94 Å. On C2 it would change the volume by +13.2 Å³, and has 6 Sc at 2.49 to 2.52 Å.", "No site between the atoms was calculated. Each cell was relaxed again after the Si had been pushed 0.3 Å off its place, so that no symmetry could hold it. That gained no more than 0.02 eV. A lower form may still have been missed. Zero-point motion and the entropy of vibrations are left out."]}, "run_times": {"this_property": ["Choice of a supercell: 2 s on 16 vCPUs (Intel Xeon).", "r²SCAN single point (13 atoms, 784 k-points, spin-polarised): 79 s on 4 vCPUs (Intel Xeon Platinum 8375C).", "r²SCAN single point, 7 runs (spin-polarised): from 14 s (13 atoms, 784 k-points) to 15 min (52 atoms, 196 k-points) on 16 vCPUs, summing to 34 min.", "r²SCAN relaxation in a fixed cell, 15 runs (52 atoms, 3×3×3 k-mesh, spin-polarised): from 50 s (5 steps) to 6.9 min (6 steps) on 16 vCPUs, summing to 46 min.", "Together these used 21 vCPU-hours.", "Its runs, timed or not, include those on the perfect crystal, but not any shared ones behind its elements' energies and its competing phases."]}}